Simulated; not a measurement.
{"material": "amorphous Ga₀.₉Ta₀.₁O₁.₆ on monolayer MoSe₂", "family": "amorphous insulators on monolayer channels", "design": {"channel": "MoSe2", "host": "Ga", "guest": "Ta", "share": 0.1, "nitrogen": 0}, "what": "one periodic stack of amorphous Ga₀.₉Ta₀.₁O₁.₆ and monolayer MoSe₂, with two interfaces", "formula": "Ga49Mo12Ta5H8O90Se24", "method": "A stack is periodic, with one perfect trigonal prismatic sheet of 12 formula units between the two faces of a film of the insulator. The film was melted and quenched alone by the learned potential PET-MAD, with every mass set to 25 u, and four hydrogens on each face, which extra anions balance (two H₂O in an oxide). Restraints kept it within 21 Å, the anions apart, and each hydrogen on an anion near its face. That potential, with D3's dispersion, laid the sheet on the film and set the stack's height. Then r²SCAN+rVV10 relaxed its atoms for up to about eight steps at Γ, and r²SCAN at one other k-point lined up the sheet and the film's middle by the potentials at their atoms. The insulator's edges are medians over 6 cells of the glass alone, which PET-MAD quenched and r²SCAN relaxed. They are from PBE0 with 1/ε∞ of exact exchange, in one snapshot of PET-MAD's zero-point and 300 K vibrations. The sheet is cut from the 2H crystal, as r²SCAN+rVV10 relaxes that. Its edges are the free sheet's in HSE06, each moved as spin–orbit coupling moves r²SCAN's. The code is our DFT code, but for the crystal, the spin–orbit shifts and the glass's ε∞, which are VASP's.", "check_against_measurements": {"summary": "This method failed its check, against 20 barriers for holes by photoemission on MoS₂ and WS₂ of one or more layers. A change of insulator was 1.31 eV off (root mean square), where 0.5 was allowed and predicting no change gives 1.28. The values were 1.0 eV off, and the worst, one each of TiO₂ and ZnO, 2.5 eV. Three changes of channel on silica were 0.95 eV off, against 0.57. Six conduction edges by internal photoemission were from 0.4 eV too low to 1.4 eV too high. These figures are from before hydrogen was tethered to the anions in the melt. The channel's gap, which the barrier for electrons subtracts, is unchecked, as are the density, the permittivity and the bonds.", "properties": {}}, "caveats": ["The barriers rest on the dipoles of the film's faces, which the potential and the assumed amount of hydrogen set, and the standard errors leave that out. The potential feels no long-range field, and nothing keeps a film unpolarised. So a stack's barriers are for the film's middle, between faces whose own can differ by 2 eV. An insulator that is grown on a sheet may meet it quite differently, and its screening of the sheet's gap isn't included.", "A stack has a gap if r²SCAN gives it over 0.3 eV at its one k-point. The others are averaged in, and the mean is unsound if they are the majority.", "By our own rule, a cell is partly crystallised if its cations' strongest Bragg peak is over half a perfect crystal's. Glassy ones have 0.15 to 0.4 of it, and some lie between.", "The hybrid's gaps of these glasses can miss those of real films by about 2 eV either way. Silica's is 9.9 eV against a measured 8.9 (Afanas'ev and Stesmans, 2000).", "The quick quench leaves defects in some films, such as molecules of water, or silicon with under four anions."], "this_stack": {"electron_barrier_ev": 0.078, "hole_barrier_ev": 3.12, "r2scan_gap_at_one_k_point_ev": 1.427}, "mean_of_all_stacks": {"electron_barrier_ev": 0.039, "hole_barrier_ev": 3.161, "percent_with_a_gap": 100.0}, "partly_crystallised": false, "strongest_bragg_peak_of_the_cations": 0.252, "closest_pair_across_without_hydrogen": {"atoms": "Se–Ga", "angstrom": 2.92}, "hydrogens_on_no_anion": 0, "oxygens_with_two_or_more_hydrogens": 1, "quench_ps": 14.7, "structure_from_learned_potential": {"lattice_angstrom": [[11.46, 0.0, 0.0], [-5.73, 9.924, 0.0], [0.0, 0.0, 25.415]], "sites_fractional": [["Mo", 0.1836, 0.6777, 0.0536], ["Se", 0.8534, 0.3474, 0.9888], ["Se", 0.8518, 0.3436, 0.1183], ["Mo", 0.3489, 0.0098, 0.0531], ["Se", 0.0167, 0.6771, 0.9885], ["Se", 0.0178, 0.679, 0.1193], ["Mo", 0.1843, 0.1774, 0.0529], ["Se", 0.8514, 0.8436, 0.9877], ["Se", 0.8506, 0.845, 0.118], ["Mo", 0.3497, 0.5106, 0.0524], ["Se", 0.0187, 0.1783, 0.9874], ["Se", 0.0168, 0.1765, 0.1177], ["Mo", 0.5169, 0.8437, 0.0521], ["Se", 0.1833, 0.5117, 0.9878], ["Se", 0.1842, 0.5109, 0.1183], ["Mo", 0.5179, 0.3466, 0.0536], ["Se", 0.1832, 0.0102, 0.9877], ["Se", 0.1842, 0.0112, 0.1185], ["Mo", 0.6838, 0.6782, 0.0531], ["Se", 0.3512, 0.3441, 0.9876], ["Se", 0.3503, 0.3451, 0.1181], ["Mo", 0.8512, 0.0107, 0.0522], ["Se", 0.5172, 0.6771, 0.9872], ["Se", 0.516, 0.6769, 0.1169], ["Mo", 0.6867, 0.1783, 0.0525], ["Se", 0.3487, 0.8435, 0.9877], ["Se", 0.3522, 0.8456, 0.118], ["Mo", 0.8514, 0.512, 0.0544], ["Se", 0.5167, 0.1777, 0.989], ["Se", 0.5193, 0.1781, 0.1166], ["Mo", 0.0177, 0.8443, 0.0534], ["Se", 0.6856, 0.5133, 0.9891], ["Se", 0.6837, 0.5123, 0.1191], ["Mo", 0.0187, 0.3448, 0.0532], ["Se", 0.6847, 0.0111, 0.9868], ["Se", 0.6841, 0.0101, 0.1165], ["O", 0.1481, 0.1434, 0.6176], ["Ta", 0.77, 0.0427, 0.6219], ["O", 0.5479, 0.6676, 0.4539], ["Ga", 0.6685, 0.376, 0.4802], ["O", 0.197, 0.2855, 0.3684], ["O", 0.1181, 0.405, 0.598], ["O", 0.0935, 0.6511, 0.6556], ["O", 0.4676, 0.6279, 0.7405], ["O", 0.1193, 0.2145, 0.2581], ["O", 0.4387, 0.3141, 0.8281], ["Ga", 0.6234, 0.0601, 0.7298], ["Ga", 0.1419, 0.3442, 0.4327], ["O", 0.0153, 0.3452, 0.384], ["O", 0.0735, 0.6004, 0.5453], ["Ga", 0.4456, 0.4746, 0.7882], ["Ta", 0.4648, 0.9504, 0.5495], ["O", 0.8619, 0.656, 0.6132], ["O", 0.4853, 0.6529, 0.3307], ["Ga", 0.5827, 0.8031, 0.7567], ["O", 0.7127, 0.2839, 0.4269], ["O", 0.6279, 0.9539, 0.3128], ["Ga", 0.8488, 0.0127, 0.7401], ["O", 0.8587, 0.1461, 0.5645], ["O", 0.1884, 0.4775, 0.3041], ["Ta", 0.0908, 0.9868, 0.4808], ["O", 0.449, 0.8135, 0.3999], ["Ga", 0.8933, 0.3446, 0.4306], ["O", 0.9776, 0.9622, 0.7272], ["Ga", 0.6502, 0.3187, 0.3625], ["O", 0.5941, 0.6446, 0.5987], ["Ga", 0.7942, 0.7026, 0.7864], ["O", 0.5978, 0.9094, 0.5863], ["O", 0.7989, 0.1455, 0.7662], ["Ga", 0.2191, 0.3228, 0.5976], ["O", 0.9466, 0.5319, 0.4349], ["O", 0.2194, 0.6994, 0.7998], ["Ga", 0.6246, 0.403, 0.8307], ["Ga", 0.0693, 0.4783, 0.6533], ["O", 0.807, 0.4579, 0.3325], ["O", 0.7269, 0.3834, 0.7775], ["Ga", 0.8457, 0.4122, 0.2634], ["O", 0.2998, 0.8935, 0.5892], ["Ta", 0.3373, 0.4844, 0.3399], ["O", 0.391, 0.1897, 0.2196], ["O", 0.6831, 0.3569, 0.8893], ["O", 0.8277, 0.2687, 0.8628], ["Ga", 0.8438, 0.3158, 0.7896], ["Ga", 0.0364, 0.6603, 0.7948], ["Ga", 0.2946, 0.1503, 0.8102], ["O", 0.6479, 0.4894, 0.4353], ["O", 0.3649, 0.6765, 0.6323], ["O", 0.9871, 0.3399, 0.4898], ["Ga", 0.7712, 0.737, 0.5808], ["Ga", 0.359, 0.5565, 0.682], ["O", 0.3079, 0.9737, 0.3958], ["O", 0.5007, 0.4047, 0.7296], ["O", 0.804, 0.6293, 0.719], ["O", 0.5667, 0.8092, 0.2221], ["O", 0.3011, 0.5055, 0.4169], ["O", 0.2546, 0.0944, 0.3145], ["Ga", 0.391, 0.6835, 0.4539], ["O", 0.0043, 0.5441, 0.2406], ["Ga", 0.9346, 0.6105, 0.3727], ["O", 0.8618, 0.7093, 0.3943], ["Ga", 0.1432, 0.9611, 0.7356], ["Ga", 0.9877, 0.4203, 0.5524], ["O", 0.4943, 0.2522, 0.4967], ["O", 0.4137, 0.7511, 0.5244], ["O", 0.005, 0.4751, 0.7869], ["O", 0.7497, 0.8414, 0.7843], ["Ga", 0.8814, 0.0105, 0.3926], ["O", 0.2448, 0.1531, 0.7383], ["O", 0.3934, 0.3919, 0.2969], ["O", 0.1842, 0.4995, 0.7086], ["O", 0.0732, 0.8203, 0.4809], ["O", 0.4676, 0.0015, 0.4817], ["Ga", 0.0335, 0.2796, 0.3167], ["O", 0.7098, 0.3567, 0.2175], ["Ga", 0.5625, 0.1872, 0.6487], ["O", 0.3633, 0.8989, 0.309], ["O", 0.8763, 0.2666, 0.2817], ["Ga", 0.5866, 0.8242, 0.362], ["Ga", 0.3391, 0.871, 0.7705], ["O", 0.548, 0.1165, 0.5804], ["Ga", 0.241, 0.0333, 0.6063], ["O", 0.8195, 0.0198, 0.2268], ["Ga", 0.4929, 0.7105, 0.5781], ["O", 0.0389, 0.002, 0.407], ["Ga", 0.6762, 0.4471, 0.7162], ["Ga", 0.9357, 0.1411, 0.5009], ["Ga", 0.4758, 0.8821, 0.2601], ["O", 0.2711, 0.1406, 0.4462], ["O", 0.9074, 0.675, 0.8289], ["O", 0.9429, 0.9774, 0.5123], ["O", 0.9035, 0.4018, 0.6211], ["O", 0.1138, 0.6872, 0.3432], ["Ga", 0.0796, 0.6602, 0.4807], ["O", 0.474, 0.2258, 0.3843], ["Ga", 0.2903, 0.2278, 0.2629], ["O", 0.9301, 0.0866, 0.3269], ["O", 0.3415, 0.3858, 0.5452], ["Ga", 0.7964, 0.4734, 0.6005], ["O", 0.5823, 0.1909, 0.3069], ["O", 0.3893, 0.1706, 0.6396], ["Ga", 0.4263, 0.1131, 0.4436], ["O", 0.6739, 0.9285, 0.7029], ["O", 0.6605, 0.3801, 0.6494], ["Ga", 0.3359, 0.2533, 0.5086], ["O", 0.7819, 0.7089, 0.5097], ["O", 0.6265, 0.5636, 0.8149], ["O", 0.3263, 0.394, 0.658], ["Ga", 0.5543, 0.2067, 0.233], ["O", 0.9962, 0.8983, 0.2489], ["O", 0.3008, 0.7169, 0.2414], ["O", 0.7854, 0.4162, 0.5336], ["O", 0.8462, 0.1102, 0.4383], ["O", 0.2306, 0.6991, 0.4431], ["Ga", 0.2839, 0.8062, 0.381], ["Ga", 0.7338, 0.0959, 0.2688], ["Ga", 0.2058, 0.1303, 0.3779], ["Ga", 0.1458, 0.618, 0.2823], ["O", 0.2815, 0.4492, 0.8094], ["Ga", 0.2722, 0.774, 0.6458], ["O", 0.2341, 0.0675, 0.5359], ["Ga", 0.403, 0.069, 0.3328], ["Ga", 0.0013, 0.0125, 0.653], ["O", 0.1024, 0.913, 0.6539], ["O", 0.5801, 0.0547, 0.2257], ["O", 0.7365, 0.8393, 0.3931], ["O", 0.2653, 0.9761, 0.7934], ["Ta", 0.7142, 0.676, 0.442], ["O", 0.9178, 0.1143, 0.6735], ["Ga", 0.3637, 0.2707, 0.6897], ["O", 0.8392, 0.9035, 0.6154], ["O", 0.3547, 0.8843, 0.6994], ["O", 0.121, 0.2172, 0.4821], ["O", 0.1554, 0.1187, 0.8524], ["O", 0.5183, 0.914, 0.783], ["Ga", 0.9737, 0.7163, 0.6731], ["O", 0.0655, 0.7745, 0.7378], ["Ga", 0.9729, 0.0381, 0.2612], ["Ga", 0.1912, 0.5252, 0.7816], ["O", 0.5409, 0.1575, 0.7218], ["O", 0.701, 0.1378, 0.6573], ["H", 0.5529, 0.7285, 0.2394], ["H", 0.3067, 0.6631, 0.2135], ["H", 0.7405, 0.9276, 0.2214], ["H", 0.0743, 0.9103, 0.2679], ["H", 0.1663, 0.2054, 0.8614], ["H", 0.7852, 0.172, 0.8666], ["H", 0.6116, 0.3067, 0.9144], ["H", 0.7634, 0.3013, 0.8797]]}, "structure_after_r2scan": {"lattice_angstrom": [[11.46, 0.0, 0.0], [-5.73, 9.924, 0.0], [0.0, 0.0, 25.415]], "sites_fractional": [["Mo", 0.1968, 0.6856, 0.0531], ["Se", 0.8658, 0.3545, 0.9883], ["Se", 0.865, 0.3516, 0.1188], ["Mo", 0.3612, 0.017, 0.0532], ["Se", 0.0297, 0.6849, 0.9878], ["Se", 0.0308, 0.6865, 0.119], ["Mo", 0.1978, 0.185, 0.0527], ["Se", 0.8645, 0.8521, 0.9869], ["Se", 0.8634, 0.8529, 0.1181], ["Mo", 0.3631, 0.5181, 0.0518], ["Se", 0.0317, 0.1864, 0.9871], ["Se", 0.0301, 0.1843, 0.1179], ["Mo", 0.53, 0.8522, 0.0518], ["Se", 0.1962, 0.5192, 0.9872], ["Se", 0.1981, 0.5189, 0.1183], ["Mo", 0.5308, 0.3547, 0.0533], ["Se", 0.1963, 0.0177, 0.9872], ["Se", 0.1961, 0.0183, 0.1188], ["Mo", 0.6974, 0.6865, 0.0525], ["Se", 0.3642, 0.3517, 0.9869], ["Se", 0.3632, 0.3532, 0.1182], ["Mo", 0.864, 0.0186, 0.0519], ["Se", 0.5304, 0.6853, 0.9865], ["Se", 0.5291, 0.6845, 0.1168], ["Mo", 0.6995, 0.186, 0.0525], ["Se", 0.3617, 0.8514, 0.9872], ["Se", 0.3649, 0.8524, 0.1182], ["Mo", 0.8638, 0.5192, 0.0539], ["Se", 0.5288, 0.1846, 0.9892], ["Se", 0.5316, 0.1858, 0.1167], ["Mo", 0.0304, 0.8524, 0.0529], ["Se", 0.6985, 0.5213, 0.9883], ["Se", 0.6972, 0.521, 0.119], ["Mo", 0.0311, 0.3524, 0.0529], ["Se", 0.6977, 0.0195, 0.9864], ["Se", 0.6971, 0.0178, 0.1168], ["O", 0.1441, 0.1412, 0.618], ["Ta", 0.7645, 0.0403, 0.6221], ["O", 0.5463, 0.6672, 0.4547], ["Ga", 0.6679, 0.3778, 0.479], ["O", 0.1974, 0.2852, 0.3694], ["O", 0.1092, 0.3987, 0.5977], ["O", 0.0883, 0.6477, 0.6558], ["O", 0.4629, 0.6249, 0.74], ["O", 0.1189, 0.2148, 0.2588], ["O", 0.434, 0.3106, 0.8277], ["Ga", 0.6176, 0.0555, 0.7299], ["Ga", 0.1406, 0.3422, 0.4325], ["O", 0.0123, 0.3411, 0.3845], ["O", 0.0736, 0.5982, 0.5452], ["Ga", 0.4398, 0.4697, 0.7879], ["Ta", 0.4596, 0.947, 0.5492], ["O", 0.8578, 0.6546, 0.6131], ["O", 0.4803, 0.6531, 0.3313], ["Ga", 0.5775, 0.7995, 0.7566], ["O", 0.7118, 0.285, 0.4264], ["O", 0.628, 0.9572, 0.3135], ["Ga", 0.843, 0.0095, 0.7404], ["O", 0.8522, 0.1423, 0.5644], ["O", 0.1859, 0.4765, 0.3047], ["Ta", 0.0902, 0.9873, 0.4813], ["O", 0.4489, 0.8152, 0.4003], ["Ga", 0.8923, 0.3465, 0.4301], ["O", 0.9732, 0.9611, 0.7275], ["Ga", 0.6487, 0.3195, 0.3616], ["O", 0.592, 0.6432, 0.5977], ["Ga", 0.7886, 0.6987, 0.7864], ["O", 0.5926, 0.9063, 0.5871], ["O", 0.7929, 0.141, 0.7661], ["Ga", 0.2131, 0.3198, 0.5972], ["O", 0.9459, 0.533, 0.435], ["O", 0.2128, 0.6943, 0.799], ["Ga", 0.6198, 0.4001, 0.8313], ["Ga", 0.0634, 0.4745, 0.653], ["O", 0.8069, 0.4589, 0.3327], ["O", 0.7203, 0.3785, 0.7774], ["Ga", 0.8452, 0.4131, 0.2631], ["O", 0.2949, 0.8906, 0.5893], ["Ta", 0.3349, 0.4833, 0.3403], ["O", 0.3894, 0.1892, 0.2198], ["O", 0.6797, 0.3535, 0.8891], ["O", 0.8253, 0.2699, 0.8627], ["Ga", 0.837, 0.3109, 0.7898], ["Ga", 0.0301, 0.6551, 0.7943], ["Ga", 0.2921, 0.1462, 0.81], ["O", 0.6452, 0.4895, 0.4338], ["O", 0.3593, 0.671, 0.6313], ["O", 0.9783, 0.3352, 0.4902], ["Ga", 0.7694, 0.7374, 0.5802], ["Ga", 0.3535, 0.5532, 0.682], ["O", 0.307, 0.9749, 0.3961], ["O", 0.4941, 0.401, 0.7289], ["O", 0.7984, 0.6251, 0.7188], ["O", 0.5669, 0.8104, 0.2231], ["O", 0.2989, 0.5055, 0.4177], ["O", 0.2542, 0.0952, 0.3145], ["Ga", 0.3892, 0.6835, 0.4534], ["O", 0.0033, 0.5466, 0.2413], ["Ga", 0.9347, 0.6116, 0.3723], ["O", 0.8628, 0.7104, 0.3952], ["Ga", 0.1372, 0.9581, 0.7362], ["Ga", 0.9802, 0.4178, 0.5522], ["O", 0.4944, 0.254, 0.4967], ["O", 0.4115, 0.7508, 0.5241], ["O", 0.9978, 0.4702, 0.7851], ["O", 0.7443, 0.8369, 0.7837], ["Ga", 0.8795, 0.0079, 0.3921], ["O", 0.2393, 0.15, 0.7384], ["O", 0.3927, 0.392, 0.2977], ["O", 0.1789, 0.4966, 0.708], ["O", 0.0728, 0.8208, 0.4826], ["O", 0.4647, 0.0017, 0.4821], ["Ga", 0.032, 0.2795, 0.3161], ["O", 0.7093, 0.3579, 0.2177], ["Ga", 0.5576, 0.1834, 0.6489], ["O", 0.3637, 0.8996, 0.3096], ["O", 0.875, 0.2668, 0.2821], ["Ga", 0.585, 0.8249, 0.3614], ["Ga", 0.3341, 0.8654, 0.7699], ["O", 0.5425, 0.1123, 0.581], ["Ga", 0.2364, 0.0301, 0.6066], ["O", 0.821, 0.019, 0.2278], ["Ga", 0.4894, 0.7083, 0.5778], ["O", 0.038, 0.0017, 0.4077], ["Ga", 0.6699, 0.4432, 0.7165], ["Ga", 0.9321, 0.1391, 0.5009], ["Ga", 0.4753, 0.8825, 0.2599], ["O", 0.2696, 0.1421, 0.4467], ["O", 0.9012, 0.6697, 0.8282], ["O", 0.9427, 0.977, 0.5138], ["O", 0.8975, 0.4011, 0.6211], ["O", 0.1137, 0.6878, 0.3436], ["Ga", 0.0788, 0.6607, 0.4809], ["O", 0.4733, 0.2268, 0.3847], ["Ga", 0.2902, 0.2291, 0.2628], ["O", 0.9311, 0.0868, 0.3272], ["O", 0.3395, 0.3848, 0.5463], ["Ga", 0.7894, 0.4714, 0.6006], ["O", 0.5796, 0.1928, 0.3063], ["O", 0.3843, 0.1665, 0.6403], ["Ga", 0.4245, 0.114, 0.4437], ["O", 0.6685, 0.9246, 0.7028], ["O", 0.6545, 0.3762, 0.6495], ["Ga", 0.3358, 0.2538, 0.5092], ["O", 0.7813, 0.708, 0.5095], ["O", 0.621, 0.5591, 0.814], ["O", 0.3195, 0.3906, 0.6578], ["Ga", 0.5536, 0.2067, 0.2313], ["O", 0.9972, 0.8973, 0.2504], ["O", 0.3006, 0.7173, 0.2421], ["O", 0.7825, 0.417, 0.5335], ["O", 0.8407, 0.1022, 0.4389], ["O", 0.2301, 0.7013, 0.4434], ["Ga", 0.2843, 0.8079, 0.3808], ["Ga", 0.7341, 0.0955, 0.2681], ["Ga", 0.2045, 0.1291, 0.3779], ["Ga", 0.1458, 0.6189, 0.2824], ["O", 0.2753, 0.4439, 0.8074], ["Ga", 0.267, 0.7688, 0.6447], ["O", 0.234, 0.0686, 0.5364], ["Ga", 0.4022, 0.0701, 0.3324], ["Ga", 0.997, 0.0114, 0.6536], ["O", 0.0973, 0.9106, 0.6541], ["O", 0.5798, 0.0548, 0.2259], ["O", 0.7339, 0.8365, 0.3924], ["O", 0.2635, 0.9729, 0.7917], ["Ta", 0.7132, 0.6765, 0.4418], ["O", 0.9123, 0.1116, 0.6739], ["Ga", 0.3562, 0.267, 0.6894], ["O", 0.8345, 0.9016, 0.6161], ["O", 0.3524, 0.8753, 0.6989], ["O", 0.1186, 0.2182, 0.4835], ["O", 0.1471, 0.1002, 0.8506], ["O", 0.5131, 0.9099, 0.7829], ["Ga", 0.9697, 0.7142, 0.673], ["O", 0.0594, 0.7714, 0.7379], ["Ga", 0.9743, 0.0373, 0.2617], ["Ga", 0.1838, 0.5201, 0.7811], ["O", 0.5346, 0.1526, 0.7219], ["O", 0.6974, 0.1362, 0.658], ["H", 0.5493, 0.7256, 0.2379], ["H", 0.3046, 0.6644, 0.2131], ["H", 0.7431, 0.9271, 0.2212], ["H", 0.079, 0.911, 0.267], ["H", 0.1537, 0.1788, 0.8673], ["H", 0.7914, 0.1755, 0.8699], ["H", 0.6102, 0.302, 0.9152], ["H", 0.7587, 0.3026, 0.8803]]}, "definitions": "The barrier for holes is the channel's valence edge less the insulator's, and that for electrons is the insulator's conduction edge less the channel's. By our own rule, the glass's valence edge passes over one filled level for every 20 anions, which in oxides usually puts it 0.2 to 0.7 eV under the highest, and with nitrogen can put it further. Its conduction edge passes over up to as many empty levels that are spread over fewer than ten atoms.", "run_times": ["r²SCAN and HSE06 on the channel in our DFT code, 2 runs (3 to 12 atoms): 10 to 58 s each on 16 vCPUs (AMD EPYC).", "melt, quench and vibrations of the glass with PET-MAD, 6 runs (120 atoms): 2,611 to 5,065 s each on 4 vCPUs (AMD EPYC).", "r²SCAN relaxation of the glass in our DFT code, 6 runs (120 atoms): 136 to 478 s each on 16 vCPUs (AMD EPYC, Intel Xeon).", "levels of the glass in our DFT code, once with HSE06 and twice with dielectric-dependent PBE0, 6 runs (120 atoms): 366 to 683 s each on 16 vCPUs (AMD EPYC).", "melt and quench of the film with PET-MAD, 16 runs (152 atoms): 1,790 to 2,991 s each on 4 vCPUs (AMD EPYC).", "relaxation of the sheet on the film with PET-MAD and D3, 16 runs (188 atoms): 511 to 848 s each on 4 vCPUs (AMD EPYC).", "r²SCAN+rVV10 relaxation of the stack in our DFT code, 16 runs (188 atoms): 92 to 250 s each on 16 vCPUs (AMD EPYC, Intel Xeon)."]}